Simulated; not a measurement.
{"formula": "Ba2FeMoO6", "space_group": "Immm", "property": "orbital make-up of the electronic states", "method": {"name": "r²SCAN+U (U = 2.5 eV on Fe and 2.7 eV on Mo), with Löwdin's projections of the states", "program": "our DFT code", "known_error": "In our tests on eleven compounds of Cr to Ni, VASP's U, which acts on other orbitals than our DFT code's, gave the d states 1 to 9 points more of the valence edge, in one made the lowest empty state another band's, and moved the d states' centre up by up to 0.4 eV and the anion's p down by up to 0.6 in the five where those were compared, while another choice of orbitals often changes a share by 10 to 60% of itself."}, "notes": ["Our DFT code projects the states on free atoms' orbitals, made orthogonal by Löwdin's method, and our own script averages over energy, so counts and shares are approximate.", "A shell's centre is the mean energy of the middle 80% of its filled states, over all its element's atoms, and its marks are the means around their 10% and 90% points. Its count includes its share of the bonds, so a formally empty shell has one too.", "What a shell has below the lowest energy that is counted, as in the 2s bands of N, O and F, is left out, so its count can be short.", "Energies are from the valence-band top, and states are counted down to −12 eV, or −17 for Ba 5p. A shell may have gaps between its marks, so its centre is a mean and needn't be a level. Weight in a distant band can pull a mark far out, and the centre too.", "The U lowers the filled states of the shell that it acts on and raises the empty ones, so these figures depend on its size.", "The shares of the highest filled and the lowest empty state are means over any states that are degenerate with them. Those within 0.3 eV can differ, since a flatter band nearby can outweigh that state.", "The rest of the states lies in shells that aren't named, such as most elements' outer s, or in no orbital, as between the atoms. Most metals' empty p shells aren't projected on, so their neighbours' counts and shares take in part of that weight.", "The empty d shell of Ba is projected on for the shares, and not for the counts.", "The d shell of Ba is wide enough to take in part of the neighbours' states, so its weight in the filled states can be too high.", "These states are calculated without spin–orbit coupling, which would split Ba 5p.", "The remaining notes are on the crystal's structure and ground state.", "In our tests on oxides, the gap in r²SCAN with a U missed measured ones by 0.5 eV on average, and was about as often too wide as too narrow.", "r²SCAN+U can choose the wrong magnetic order, or give one to a crystal that really has none.", "With a U, an order of the d orbitals can distort a crystal far more than it really does."], "caution": "The crystal's structure or ground state is in some doubt; see the notes after the results.", "structure": {"cell": {"a": 5.689, "b": 5.765, "c": 8.213}, "sites": [["Ba", "4i", 0, 0, 0.2482], ["Fe", "2b", 0, 0.5, 0.5], ["Mo", "2d", 0.5, 0, 0.5], ["O", "4j", 0.5, 0, 0.2654], ["O", "8n", 0.2394, 0.2631, 0]], "relaxed_in": "r²SCAN+U (U = 2.5 eV on Fe and 2.7 eV on Mo)", "starting_structure": "a measured one from the Crystallography Open Database"}, "values": {"filled_shells": {"Ba 5p": {"electrons_per_atom": 5.9, "centre_eV": -12.06, "lower_mark_eV": -12.4, "upper_mark_eV": -10.6}, "Fe 3d": {"electrons_per_atom": 6.1, "centre_eV": -3.88, "lower_mark_eV": -6.3, "upper_mark_eV": -0.7}, "Mo 4d": {"electrons_per_atom": 3.3, "centre_eV": -5.64, "lower_mark_eV": -6.8, "upper_mark_eV": -4.2}, "O 2p": {"electrons_per_atom": 5.0, "centre_eV": -3.71, "lower_mark_eV": -6.2, "upper_mark_eV": -2.0}}, "shares_within_0.3_eV_of_the_valence_band_top_percent": {"Fe 3d": 78, "O 2p": 15, "Mo 4d": 5, "Ba 5d": 1, "the rest": 1}, "shares_within_0.3_eV_of_the_conduction_band_bottom_percent": {"Mo 4d": 57, "O 2p": 22, "Fe 3d": 9, "Ba 5d": 7, "the rest": 4}, "shares_of_the_highest_filled_state_percent": {"Fe 3d": 82, "O 2p": 17, "the rest": 1}, "shares_of_the_lowest_empty_state_percent": {"Mo 4d": 62, "O 2p": 15, "Ba 5d": 10, "Fe 3d": 9, "the rest": 4}}, "ground_state": {"method": "r²SCAN+U", "program": "our DFT code", "energy_above_hull_meV_per_atom": 0, "magnetic_order": "antiferromagnetic"}, "notes_on_the_results": {"notes": ["The highest energy at which Ba 5p holds most of the states is −11.72 eV, and the next band begins 4.35 eV above that.", "The remaining notes are on the crystal's structure and ground state.", "The crystal's structure is within 0.1 Å of space group Fm-3m.", "The crystal's relaxation began in space group Fm-3m with 10 atoms in the primitive cell, and didn't keep that symmetry.", "The electrons with a U may settle in several states, and this is the lowest that a search found in this cell."]}, "run_times": {"this_property": ["Our DFT code, r²SCAN+U single point with density of states, 2 runs (20 atoms, 6×6×6 k-mesh, 12×12×12 k-mesh for the density of states, spin-polarised): 2.7 to 3.3 min each on 16 vCPUs (AMD EPYC).", "Of these, the runs added for the analysis of the shells used 53 vCPU-minutes.", "Of these, the runs added for the analysis of the band edges used 44 vCPU-minutes."]}}